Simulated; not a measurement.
{"formula": "Y2IrPtIn4", "space_group": "Amm2", "property": "optical response and colour of a metal", "method": {"name": "r²SCAN", "program": "dft", "known_error": "In our tests on 21 metals, its reflectance near 633 nm missed the measured one by 4 percentage points in the median, but by 19 to 28 in copper, TiN and AuAl₂, and in an earlier test by 38 in VN."}, "notes": ["The spectrum is that of independent particles, without local fields or spin–orbit coupling. The free electrons' damping isn't calculated, but taken as 0.1 eV. The transitions between bands are smeared by 0.1 eV, and their lifetimes, which would smooth peaks and dips, are left out.", "A reflectance is a flat surface's at normal incidence, and the colour is that of its mirror reflection in daylight. They and ε are means over polarisations. The film is free-standing and has that mean ε, and the sunlight is AM1.5G. The sphere is far smaller than the wavelength, and a value for a range is a mean over photon energy.", "The lowest plasmon is taken as the first energy at which ε₁ rises through zero with an ε₂ under 2, or under 5 if that zero is sharp. The strongest peak of energy loss can lie far higher. Over 8 eV ε₁ often grazes zero, so the plasmon can be many eV wide, and another zero could have counted. Its energy hasn't been tested against measurement."], "structure": {"cell": {"a": 7.7, "b": 4.382, "c": 10.4}, "sites": [["Y", "2a", 0, 0, 0], ["Y", "2b", 0.5, 0, 0.1445], ["Ir", "2a", 0, 0, 0.2887], ["Pt", "2b", 0.5, 0, 0.8568], ["In", "4c", 0.1983, 0, 0.7131], ["In", "4c", 0.2988, 0, 0.4324]], "relaxed_in": "r²SCAN", "starting_structure": "a calculated one from the Open Quantum Materials Database"}, "values": {"unscreened_plasma_energy_of_free_electrons_eV": 4.06, "least_unscreened_plasma_energy_over_polarisations_eV": 3.88, "polarisation_of_plasmon_and_onset": "along b", "lowest_plasmon_eV": 12.75, "interband_onset_eV": null, "reflectance_percent": {"450 nm": 50, "550 nm": 52, "633 nm": 53, "650 nm": 54}, "permittivity_at_633_nm": {"ε1": 0.25, "ε2": 19}, "interband_ε2": {"0.5 eV": 36, "0.75 eV": 28, "1 eV": 26, "1.25 eV": 23, "1.5 eV": 22, "2 eV": 18, "3 eV": 14, "5 eV": 7.9}, "colour_CIELAB": {"L*": 77, "a*": 1, "b*": 2, "C*": 2}, "sunlight_absorbed_by_an_opaque_piece_percent": 45, "daylight_through_a_10_nm_film_percent": 25, "width_of_hyperbolic_range_eV": 0.0, "absorption_of_a_small_sphere_in_water_um2_per_um3": {"400 to 700 nm": 16, "700 to 1350 nm": 5.7}, "mean_interband_ε2_from_800_to_2500_nm": 26}, "ground_state": {"method": "r²SCAN", "program": "dft", "energy_above_hull_meV_per_atom": 7, "magnetic_order": "none"}, "notes_on_the_results": {"notes": ["The free electrons' plasma energy is 4.06 eV (3.9 along a, 4.4 along b and 3.9 along c). The plasmon is given for light polarised along b, where the crystal conducts best. That polarisation's ε₁ first rises through zero at 1.38 eV, but with an ε₂ of 17 that is too damped to count as a plasmon. The lowest zero that is sharp, or has little loss, is the plasmon at 12.75 eV.", "For light polarised along b, the ε₂ of the transitions between bands is already over 1 at 0.3 eV, the lowest energy that is looked at, so no onset is given. A clear window, in which it stays under 1 just above the plasmon, is looked for only where the plasmon lies under 5 eV.", "At 633 nm, by axis, ε is 1.4 + 20i along a, −3.6 + 17i along b and 3.0 + 20i along c. Depending on the polarisation, it reflects 53% along a, 55% along b and 52% along c, a contrast of 4 points by the unrounded values.", "The absorption of a small sphere of it in water has no strong, clear peak between 0.5 and 5 eV, but rises to 64 μm² per μm³ by 5 eV. The sphere's plasmon needs ε₁ near −3.5 and a small ε₂.", "From 3.03 eV to 4.82 eV, ε₁ is negative for one polarisation and positive for another, and that is the widest of several such stretches. But to count as hyperbolic it has to be larger in size than ε₂ in both, and no such range is 0.05 eV wide. Within that stretch it comes nearest at 3.76 eV, where ε is −3.9 + 12i along a, 2.4 + 9.3i along b and −2.4 + 8.2i along c."]}, "run_times": {"this_property": ["r²SCAN single point with independent-particle optics (8 atoms, 400 k-points, 200-point k-mesh for the optics, 126 bands, k·p interpolation between the k-points): 2.2 min on 4 vCPUs (AMD EPYC)."]}}